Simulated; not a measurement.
{"formula": "Ba2AgSbO6", "space_group": "I4/m", "property": "elastic stiffness", "method": {"name": "r²SCAN, from the stresses under strains of about 1% with the atoms relaxed, at 0 K", "program": "dft", "known_error": "In our tests of r²SCAN on semiconductors and insulators without moments, the bulk modulus was typically 6% from the measured one (167 crystals), and the shear modulus 4%, mostly too high (57)."}, "notes": ["The constants are the independent ones, in Voigt's notation, with x along a and y in the plane of a and b.", "The first three moduli are a polycrystal's, as Hill's means of Reuss's and Voigt's bounds, and they give the sound speeds and the Debye temperature. The hydrostatic bulk modulus is a single crystal's, in the limit of zero pressure. The minimum conductivity is Cahill's estimate of what vibrations alone would carry in the same solid fully disordered, at high temperature, and isn't the crystal's.", "An elastically stable crystal can still have unstable vibrations.", "The values leave out spin–orbit coupling.", "The remaining notes are on the crystal's structure and ground state.", "In our tests on oxides and fluorides of Cu or Ag that is beyond divalent, the gap in r²SCAN was typically 45 to 65% narrower than HSE06's, which may itself be too wide."], "values": {"bulk_modulus_GPa": 113, "shear_modulus_GPa": 43.3, "young_modulus_GPa": 115, "poisson_ratio": 0.33, "elastically_stable": true, "elastic_constants_GPa": {"C11": 216, "C12": 83.4, "C13": 82.9, "C33": 123, "C44": 26.2, "C66": 90.3, "C16": 0.7}, "density_g_per_cm3": 6.83, "hydrostatic_bulk_modulus_GPa": 108, "bulk_modulus_bounds_GPa": [108, 117], "shear_modulus_bounds_GPa": [37.6, 49.0], "universal_anisotropy_index": 1.6, "bulk_over_shear_modulus": 2.6, "young_moduli_along_x_y_z_GPa": [156, 156, 77.2], "linear_compressibilities_along_x_y_z_per_TPa": [1.73, 1.73, 5.79], "longitudinal_sound_speed_km_per_s": 4.99, "transverse_sound_speed_km_per_s": 2.52, "mean_sound_speed_km_per_s": 2.82, "debye_temperature_K": 344, "minimum_lattice_thermal_conductivity_W_per_m_K": 0.93}, "structure": {"cell": {"a": 5.629, "c": 9.213}, "sites": [["Ag", "2a", 0, 0, 0], ["Ba", "4d", 0, 0.5, 0.25], ["Sb", "2b", 0, 0, 0.5], ["O", "4e", 0, 0, 0.2896], ["O", "8h", 0.201, 0.2992, 0]], "relaxed_in": "r²SCAN", "starting_structure": "a calculated one from the Alexandria database"}, "ground_state": {"method": "r²SCAN", "program": "dft", "energy_above_hull_meV_per_atom": 28, "magnetic_order": "none"}, "run_times": {"this_property": ["r²SCAN relaxation in a fixed cell for the elastic constants, 4 runs (10 atoms, 5×5×5 k-mesh): from 9 s (4 steps) to 17 s (5 steps) on 16 vCPUs (AMD EPYC), summing to 49 s.", "r²SCAN relaxation in a fixed cell for the elastic constants (10 atoms, 5×5×5 k-mesh, 1 step): 13 s on 4 vCPUs (AMD EPYC).", "Together these used 14 vCPU-minutes."]}}